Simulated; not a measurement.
{"title": "Mg dissolved in Re", "series": ["Guests in Re, on the host's site", "Mg in elemental metals, on the host's site"], "method": "Plane-wave PAW DFT in our DFT code, in a neutral periodic cell of the ideal crystal, of fixed size, at 0 K, with no zero-point energy or spin–orbit coupling. The learned potential PET-OMat-S 1.0 proposed starting structures, and gives none of the values. r²SCAN relaxed them with quicker settings: a 2×2×2 k-mesh, a smearing of 0.2 eV, coarser grids, larger cores for a host's late metals, and plane waves that fade out around 390 eV. r²SCAN's energies are single points at those structures, on a 6×6×5 mesh (interpolated from a coarser one) with that cutoff at 450 eV and a search for lower electronic and magnetic states, and are extrapolated from a smearing of 0.1 eV to none. PBEsol, RPBE and optB86b-vdW gave single points on the coarse mesh, with spin only where r²SCAN has moments and with those structures stretched to each one's own lattice, and take r²SCAN's correction for the mesh.", "definitions": "A solution energy is that of putting one guest atom in the crystal, and is positive where that costs energy. The guest comes from hexagonal close-packed Mg. A removed host atom joins the host. A relaxation volume is by how much the defect would swell the crystal at a fixed shape (which the bulk modulus also assumes), from the cell's pressure. The strain energy is roughly what that swelling would take off the solution energy, and hasn't been taken off. A route's highest saddle includes the making of any vacancy, and so is its activation energy in equilibrium, along its easiest direction. Routes and sites that aren't listed aren't compared, and may be lower.", "known_errors": "These solution energies haven't been checked against measurements. In metals, solutes' activation energies by vacancies were on average 6% off the measured ones, and their differences 74%. That misses our mark for the differences. In tests, a final mesh 1.6 times as dense moved 9 solution energies by 0.03 eV on average (0.9% of their size, and 0.06 eV at most). Cells of twice the size moved 15 solution energies by 0.05 eV on average (1.4% of their size, and 0.19 eV at most). VASP in our DFT code's place moved 9 solution energies by 0.01 eV on average (0.3% of their size, and 0.03 eV at most).", "host": {"name": "Re", "structure": "hexagonal close-packed", "space_group": "P6_3/mmc (194)", "r²SCAN lattice constants, Å": [2.759, 2.759, 4.46], "r²SCAN bulk modulus, GPa": 387, "supercell": "96 sites, at least 11.04 Å from their images"}, "sites": {"on the Re site": {"solution energy, eV": {"r²SCAN": 1.48, "PBEsol": 1.62, "RPBE": 1.49, "optB86b-vdW": 1.51}, "agreement": "r²SCAN, PBEsol, RPBE and optB86b-vdW put it from 1.48 to 1.62 eV, a spread of 9% of r²SCAN's value.", "in r²SCAN": {"guest's nearest atoms' distances, Å": {"Re": [2.77, 2.77, 2.77, 2.77, 2.77, 2.77, 2.78, 2.78, 2.78, 2.78, 2.78, 2.78]}, "guest's Bader charge, e": 1.58, "guest's Bader volume, Å³": 4.6, "guest's moment, μB": 0.0, "relaxation volume, Å³": 1.4, "those distances in the perfect crystal, Å": {"Re": [2.74, 2.74, 2.74, 2.74, 2.74, 2.74, 2.76, 2.76, 2.76, 2.76, 2.76, 2.76]}, "guest's distance from the site, Å": 0.0, "largest move of a host atom, Å": 0.11, "strain energy of the fixed cell, eV": 0.0, "atoms around the guest (x y z from it, Å)": "Re 1.37 -0.79 -2.28; Re -1.38 -0.79 2.27; Re 1.37 -0.79 2.28; Re 0.00 1.59 -2.27; Re 0.00 1.59 2.27; Re -1.38 -0.79 -2.27; Re 2.78 -0.02 0.00; Re 1.41 -2.39 0.00; Re -2.78 -0.03 0.00; Re -1.37 2.42 0.00; Re -1.42 -2.40 0.00; Re 1.37 2.43 0.00"}}}, "compared": {"each route's highest saddle over the guest on its lowest site, eV": {"by vacancies": {"r²SCAN": 4.75, "PBEsol": 5.0, "RPBE": 4.51, "optB86b-vdW": 4.81}}}, "run_times": ["r²SCAN relaxation of the perfect supercell, in our DFT code (96 atoms): 49 s on 16 vCPUs (AMD EPYC).", "r²SCAN single points at the full cutoff, on the fine mesh with a search for lower electronic states, and on the coarse mesh, in our DFT code (96 atoms): 520 s on 16 vCPUs (AMD EPYC).", "single points in PBEsol, RPBE, optB86b-vdW, in our DFT code (96 atoms): 114 s on 8 vCPUs (AMD EPYC).", "relaxations of a reference crystal or molecule in each functional, in our DFT code, 4 runs (2 atoms): 7 to 15 s each on 8 vCPUs (AMD EPYC).", "a search for single sites' forms with the learned potential PET-OMat-S 1.0, which only proposes structures (96 atoms): 57 s on 4 vCPUs (AMD EPYC).", "r²SCAN relaxations of one site, in our DFT code (96 atoms): 68 s on 8 vCPUs (AMD EPYC 9755).", "r²SCAN single points at the full cutoff, on the fine mesh with a search for lower electronic states, and on the coarse mesh, in our DFT code (96 atoms): 32 s on one H100.", "single points in PBEsol, RPBE, optB86b-vdW, in our DFT code (96 atoms): 13 s on one H100."]}